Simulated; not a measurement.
{"formula": "Ta3Nb2Al", "space_group": "Cmmm", "property": "orbital make-up of the electronic states", "method": {"name": "r²SCAN, with Löwdin's projections of the states", "program": "our DFT code", "known_error": "In our tests on 61 crystals, our DFT code and VASP agreed within 0.05 eV on a centre and 1 point on a share nine times in ten, but another choice of orbitals often changes a share by 10 to 60% of itself, and typically moves a centre by 0.1 eV, or by 0.3 for an early metal's d and 0.7 for a metal's p."}, "notes": ["Our DFT code projects the states on free atoms' orbitals, made orthogonal by Löwdin's method, and our own script averages over energy, so counts and shares are approximate.", "A shell's centre is the mean energy of the middle 80% of its filled states, over all its element's atoms, and its marks are the means around their 10% and 90% points. Its count includes its share of the bonds, so a formally empty shell has one too.", "Energies are from the Fermi level, and states are counted down to −17 eV. A shell may have gaps between its marks, so its centre is a mean and needn't be a level. Weight in a distant band can pull a mark far out, and the centre too.", "Densities of states are of both spins, and are converged to about 5%, except beside narrow peaks and in dips. Those at the Fermi level are averaged over about 0.1 eV, so beside a steep edge they take in its tail.", "The rest of the states lies in shells that aren't named, such as most elements' outer s, or in no orbital, as between the atoms. Most metals' empty p shells aren't projected on, so their neighbours' counts and shares take in part of that weight.", "These states are calculated without spin–orbit coupling, which would split Ta 5d."], "values": {"filled_shells": {"Ta 5d": {"electrons_per_atom": 3.9, "centre_eV": -1.88, "lower_mark_eV": -3.9, "upper_mark_eV": -0.4}, "Nb 4d": {"electrons_per_atom": 4.4, "centre_eV": -1.78, "lower_mark_eV": -3.8, "upper_mark_eV": -0.4}, "Al 3p": {"electrons_per_atom": 2.4, "centre_eV": -2.8, "lower_mark_eV": -5.5, "upper_mark_eV": -0.6}}, "states_at_the_fermi_level_per_eV_per_atom": 0.83, "mean_states_per_eV_per_atom_in_ranges_from_the_fermi_level": {"−1.5 to 0 eV": 1.18, "−0.3 to 0 eV": 0.9, "0 to 0.3 eV": 0.71, "0 to 1.5 eV": 0.58}, "shares_at_the_fermi_level_percent": {"Ta 5d": 50, "Nb 4d": 31, "Al 3p": 6, "the rest": 13}, "states_at_the_fermi_level_per_eV_per_atom_of_its_element": {"Ta 5d": 0.83, "Nb 4d": 0.77, "Al 3p": 0.29}}, "structure": {"cell": {"a": 4.51, "b": 13.579, "c": 3.453}, "sites": [["Ta", "2a", 0, 0, 0], ["Ta", "4i", 0, 0.3292, 0], ["Nb", "4j", 0, 0.1598, 0.5], ["Al", "2c", 0.5, 0, 0.5]], "relaxed_in": "r²SCAN", "starting_structure": "a calculated one from the Alexandria database"}, "ground_state": {"method": "r²SCAN", "program": "our DFT code", "energy_above_hull_meV_per_atom": 70, "magnetic_order": "none"}, "notes_on_the_results": {"notes": ["Within 1.5 eV of the Fermi level the density of states, per eV and atom and averaged over about 0.1 eV, is highest (1.39) at −0.75 eV. It stays above half of that from −2.33 to +0.18 eV, which reaches beyond those 1.5 eV. Within 1.5 eV of the Fermi level it is lowest (0.43) at +1.10 eV."]}, "run_times": {"this_property": ["Our DFT code, r²SCAN single point with density of states (6 atoms, 640 k-points, 4,275-point k-mesh for the density of states): 17 s on 16 vCPUs (AMD EPYC)."]}}